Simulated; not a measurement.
{"formula": "GaAlP2", "space_group": "I-42d", "property": "point defect", "of": {"defect": "C on P's site"}, "method": {"name": "HSE06 supercell at one k-point, with the atoms held where r²SCAN left them after a search in PBEsol, and corrected for its size", "program": "VASP 6.6.1, with our DFT code for the band gap and the permittivities, and pydefect 0.10.1 for the correction", "known_error": "Only two deep acceptors' levels were checked, which were 0.06 and 0.13 eV deeper than measured."}, "notes": ["Only the nearest neighbours are listed, so longer bonds may be left out.", "A shallow level's depth isn't the hybrid's own, since the model takes its mass and permittivity from the study in r²SCAN.", "The remaining notes are on the crystal's structure and ground state.", "The gap in r²SCAN is typically 20 to 30% too narrow, by our tests."], "caution": "Some of these results are doubtful; see the notes after them.", "structure": {"cell": {"a": 5.465, "c": 10.935}, "sites": [["Ga", "4a", 0, 0, 0], ["Al", "4b", 0, 0, 0.5], ["P", "8d", 0.2496, 0.25, 0.125]], "relaxed_in": "r²SCAN", "starting_structure": "a calculated one from the Alexandria database"}, "values": {"host_band_gap_eV": 2.28, "stable_charges": [0, -1], "transition_levels": [{"charges": "0/-1", "above_valence_band_eV": 0.08, "below_conduction_band_eV": 2.2, "kind": "shallow acceptor"}]}, "ground_state": {"method": "r²SCAN", "program": "our DFT code", "energy_above_hull_meV_per_atom": 4, "magnetic_order": "none"}, "notes_on_the_results": {"notes": ["Charges from +3 to −1 were calculated, in a supercell of 48 atoms whose images lie 10.2 Å apart. There, at one mean-value k-point, away from Γ, VASP relaxed 19 defect structures with PBEsol, and then, with r²SCAN, the best at each charge that the defect held. A relaxation stops, often at its first step in the second functional, once it is predicted to gain under 4 meV more in the first or 8 meV in the second, and that gain is counted. One that runs out of steps may have up to 50 meV left. The size correction (after Kumagai and Oba) uses a static permittivity of 10.4.", "VASP then ran HSE06 on two of the defect's structures and on the perfect cell, with the atoms held. Those are the states that were stable in r²SCAN or might become so, and the hybrid hasn't tested any other charge. The valence-band top is the perfect cell's highest level, moved by r²SCAN's step from its k-point to the true top, and the gap of 2.3 eV is HSE06's by our DFT code.", "As the Fermi level rises through the gap, the defect's charge goes from 0 to −1. (0/−1) is shallow: no deeper state of its hole was found, and a hydrogen-like model with a calculated band mass of 0.66 free-electron masses binds it by roughly 0.082 eV. No positive state was found to be stable in the gap.", "Counting from the valence-band top, the study from r²SCAN's energies, in the same gap, has (0/−1) shallow, about 0.082 eV from the valence-band top by a hydrogen-like model.", "At a charge of −1, it has 2 Al at 2.01 Å and 2 Ga at 2.04 Å, where P had 2 Ga at 2.37 Å and 2 Al at 2.37 Å.", "In HSE06 some of the charge is in a band at a charge of 0, so that state is left out.", "These further numbers aren't settled. A state at a charge of 0 isn't counted, since some of the charge is in a band. If it is counted, then by HSE06's own states, at 0 and −1, (0/−1) lies 0.02 eV inside the valence band. The energy of so spread a hole depends on the cell. At its one k-point, the perfect crystal's highest filled level lies 0.43 eV below the valence-band top, and the hole gains up to 0.13 eV by exchange with itself.", "Another form of this crystal is 1 meV per atom lower, so this one may be unstable to a distortion that this supercell can't hold."]}, "run_times": {"this_property": ["Our DFT code, r²SCAN single point (8 atoms, 75 k-points): 6 s on 4 vCPUs (AMD EPYC).", "Our DFT code, HSE06 single point with band energies (8 atoms, 75 k-points, bands at 3 k-points): 28 s on 16 vCPUs (AMD EPYC).", "Our DFT code, r²SCAN single point with band energies (8 atoms, 147 k-points, bands at 4 k-points): 9 s on 4 vCPUs (AMD EPYC).", "Our DFT code, r²SCAN DFPT Γ-point phonons, permittivity and Born charges with their ground state (8 atoms, 5×5×5 k-mesh, further k-points of its own for the field's response): 27 s on 16 vCPUs (AMD EPYC).", "pydefect, finite-size charge corrections, 22 runs: 2 to 3 s each on 4 vCPUs (AMD EPYC), summing to 49 s.", "Its runs, timed or not, include those on the perfect crystal, and the semilocal search for the defect's structures."]}}